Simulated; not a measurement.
{"formula": "MnRu4Al3", "space_group": "Pmmm", "property": "Bader charges", "method": {"name": "r²SCAN, with Bader's analysis of the density", "program": "our DFT code", "known_error": "In our tests on over 100 crystals, our DFT code's and VASP's mean charges of an element differed by 0.01 e in the median, and by about 0.3 e at most, in perchlorates, where our DFT code's match a calculation with all the electrons."}, "notes": ["Sites are numbered by element in the order of the structure's list, and are given only where an element's atoms differ by 0.05 e or more.", "A Bader charge is not an oxidation state: in a salt it's usually smaller, and in an alloy it also counts how the atoms share the space.", "Our own script averages the atoms' charges, and gives any maximum of the density on a bond between two like atoms of a non-metal or metalloid to those atoms.", "Electrons between the atoms, as in an electride, count as an atom's unless the density has a maximum there.", "The remaining notes are on the crystal's structure and ground state.", "r²SCAN can give a metal moments that are too large, or that the real one lacks, and can choose the wrong order."], "structure": {"cell": {"a": 2.987, "b": 4.219, "c": 8.427}, "sites": [["Mn", "1a", 0, 0, 0], ["Ru", "1f", 0.5, 0.5, 0], ["Ru", "1h", 0.5, 0.5, 0.5], ["Ru", "2s", 0.5, 0, 0.2463], ["Al", "1c", 0, 0, 0.5], ["Al", "2r", 0, 0.5, 0.25]], "relaxed_in": "r²SCAN", "starting_structure": "a calculated one from the Alexandria database"}, "values": {"mean_charges_e": {"Mn": 0.73, "Ru": -1.71, "Al": 2.03}, "charges_of_unlike_sites_e": {"Ru1": -1.34, "Ru2": -2.13, "Ru3": -1.68}, "mean_basin_volumes_Å3": {"Mn": 9.8, "Ru": 20.3, "Al": 5.1}}, "ground_state": {"method": "r²SCAN", "program": "our DFT code", "energy_above_hull_meV_per_atom": 24, "magnetic_order": "ferromagnetic"}, "notes_on_the_results": {"notes": ["The remaining notes are on the crystal's structure and ground state.", "The crystal lies 24 meV per atom above another structure of this formula, one built by analogy with a form of MoRu₄Al₃, in space group P4/mmm."]}, "run_times": {"this_property": ["Our DFT code, r²SCAN single point with Bader charges (8 atoms, 864 k-points, spin-polarised): 23 s on 16 vCPUs (AMD EPYC)."]}}